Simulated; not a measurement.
{"formula": "Tl3AsSe3", "space_group": "R3m", "property": "relaxed structure and ground state", "method": {"name": "r²SCAN+D3", "program": "dft", "in_general": "The crystal is relaxed with density functional theory in a plane-wave PAW code, using r²SCAN+D3, with spin. That is r²SCAN, a meta-GGA functional, with the D3(BJ) correction for dispersion forces. DFT starts from a learned potential's guess (PET-MAD or PET-OMat) where that lies near the starting structure, and from the starting structure too where the guess goes far. A few collinear magnetic orders are tried wherever a moment survives, and the relaxation keeps the starting symmetry unless such an order lowers it. All this is at 0 K, for perfectly ordered crystals, without zero-point energy, spin–orbit coupling or a Hubbard U. D3 adds an attraction between pairs of atoms, whose strength goes by their elements and their numbers of neighbours. It is used with Becke–Johnson damping and without its three-body term. D4 has one, but its pair terms differ too, since they depend on charges and have other fitted numbers. In the binding between layers, chains or molecules, that difference outweighed the triples in about half of 38 crystals that we compared. For some elements the pairs' strength can change abruptly with the number of neighbours, which put steps of up to 75 meV per atom in the energies of their measured crystals as we scaled the cells. Such steps turned up with Cr, Mn, Fe, Co, Ni, Ge, Mo, Tc, Ru, Pd, In, Sn, W, Re, Tl and Pb, though seldom with some of them.", "caveats": ["Spin–orbit coupling, which is left out, may narrow or close this gap. In our tests on 202 insulators with thallium, pooled over methods from PBE and r²SCAN to hybrids and G₀W₀, it took 0.15 eV off the gap in the median, and up to 1.0."]}, "notes": ["The dispersion term of r²SCAN+D3 can change abruptly with an atom's number of neighbours. As we scaled measured crystals' cells, this put steps of up to 6 meV per atom in the energies of some with Tl. We didn't check this crystal or its elements' references for such a step. One could make its cell and energy wrong."], "structure": {"cell": {"a": 9.927, "c": 7.133}, "sites": [["Tl", "9b", 0.1292, 0.8708, 0], ["As", "3a", 0, 0, 0.5889], ["Se", "9b", 0.1254, 0.8746, 0.442]], "relaxed_in": "r²SCAN+D3", "starting_structure": "a calculated one from the Materials Project", "before_relaxation": {"space_group": "R3m", "cell": {"a": 10.11, "c": 7.133}, "sites": [["Tl", "9b", 0.1321, 0.8679, 0], ["As", "3a", 0, 0, 0.5914], ["Se", "9b", 0.1235, 0.8765, 0.4455]]}}, "values": {"volume_Å3_per_atom": 28.99, "density_g_per_cm3": 7.57, "formation_energy_eV_per_atom": -0.376, "band_gap_eV": 0.83, "least_direct_gap_eV": 0.83, "magnetic_order": "none"}, "notes_on_the_results": {"notes": ["Relaxed Tl₃AsSe₃: space group R3m, 7 atoms in the primitive cell, 28.99 Å³ per atom, 7.57 g/cm³", "Neighbours: Tl has 5 Se (1 at 3.15, 2 at 3.16 and 2 at 3.51 Å) [1 more Se at 3.98 Å]. As has 3 Se at 2.40 Å [AsSe₃ trigonal pyramid]. Se has 1 As at 2.40 Å and 5 Tl (1 at 3.15, 2 at 3.16 and 2 at 3.51 Å). The shortest Tl–As distance is 3.68 Å and Tl–Tl 3.85 Å.", "Formation energy: −0.376 eV per atom, from hcp Tl (space group P6_3/mmc), grey As (space group R-3m) and trigonal Se (space group P3_121).", "Magnetism: no moments survive from a start with parallel spins.", "Band gap (r²SCAN+D3): 0.83 eV, direct, at the zone-boundary point k = (0, 1, 0.5). Spin–orbit coupling, which is left out, may narrow or close this gap. In our tests on 202 insulators with thallium, pooled over methods from PBE and r²SCAN to hybrids and G₀W₀, it took 0.15 eV off the gap in the median, and up to 1.0. Here k is in the reciprocal axes of the conventional cell."]}, "run_times": {"this_calculation": ["r²SCAN+D3 single point (7 atoms, 54 k-points, spin-polarised): 34 s on 4 vCPUs (Intel Xeon).", "r²SCAN+D3 relaxation, 3 runs (7 atoms): from 64 s (54 k-points, 9 steps) to 75 s (6×6×6 k-mesh, 5 steps) on 4 vCPUs (Intel Xeon), summing to 3.5 min.", "r²SCAN+D3 single point with band energies, 2 runs (7 atoms, 5×5×5 k-mesh): 17 s (bands at 17 k-points) and 26 s (bands at 103 k-points) on 4 vCPUs.", "s-dftd3, D3 dispersion energies at several volumes (7 atoms): 1 s on 4 vCPUs (AMD EPYC).", "Together these used 19 vCPU-minutes."]}}